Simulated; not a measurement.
{"material": "amorphous SiO₂/largely crystalline HfO₂ with an oxide layer of 75% La and 25% Dy", "family": "dipole layers between amorphous silica and largely crystalline hafnia", "design": {"dopant": "La", "codopant": "Dy", "share": 25}, "added_cations_1e14_per_cm2": {"Dy": 1.81, "La": 5.44}, "method": "Learned potentials made this structure. NEP89 quenched the two films, and PET-MAD relaxed them, and then, with every mass set to 25 u, melted the middle of the stack at 5000 K, held it at 3200 K for 4.5 ps, cooled it to 1400 K in 9 ps and then to 100 K, and relaxed it. r²SCAN in our DFT code at 500 eV (PAW, Γ point, dipole correction) then relaxed it for up to 12 steps, towards 0.12 eV/Å. Atoms tagged 0 stayed where the potentials put them, and those tagged 2 moved as one body. The undoped stacks' and crystalline oxides' values were calculated beforehand in our DFT code, with the same PAW files. A threshold shift is the vacuum step of a blank, which is the same stack with a layer of HfO₂, less this stack's. The learned potential is poor for open 4f shells, so it melted Y in place of Dy, and only the DFT relaxation tells the two apart. There Dy is trivalent, with its 4f electrons held in the core, so their levels are left out of the gap.", "check_against_measurements": "This method missed its check: for six elements, differences between mean shifts were 0.32 V off, where 0.25 was allowed and predicting no change gives 0.44. That supports a large change's direction, and not its size. The other quantities are unchecked. Measured with Dy alone, in other stacks: about −0.25 V from a 1 nm cap, of which an unknown share reached the interface (Van Elshocht et al., Journal of Vacuum Science and Technology B 27, 209, 2009).", "limits": "There is no silicon channel, gate metal or fixed charge, and the layer was put at the interface by hand. The potentials have no explicit long-range electrostatics. PET-MAD's energies favour large dipoles more than r²SCAN's do, so it probably exaggerates differences between layers. The slab's free faces can set its gap. The melt's height is fixed by an assumed volume for each oxide, which the added thickness mostly repeats.", "note": "This is one small glass. Its step scatters from glass to glass by 0.6 to 1.2 V, depending on the layer, so only the mean of many is a prediction. A state's shares are as our DFT code divides it among the atoms, and another division would give other shares.", "caution": "Some of these results are doubtful; see the notes after them.", "zero_of_the_shifts": "The blank only adds HfO₂ to HfO₂, which should shift nothing, yet its vacuum step lies 0.26 ± 0.05 V from that of the stack with no layer, for an unknown cause. So the zero of these shifts is unsure by about that much, and those from the blank were mostly more negative than the measured ones.", "threshold_shift_of_all_cells_V": {"mean": -0.62, "standard_error": 0.06, "cells": 127, "mean_from_the_stack_with_no_layer": -0.359}, "r2SCAN": {"vacuum_step_hafnia_less_silica_eV": -1.374, "slab_gap_eV": 4.135, "highest_filled_state_shares": {"O": 0.95, "Si": 0.0, "Hf": 0.03, "La": 0.01, "Dy": 0.0}, "lowest_empty_state_shares": {"O": 0.39, "Si": 0.0, "Hf": 0.44, "La": 0.16, "Dy": 0.01}, "threshold_shift_V": -0.054, "largest_force_left_eV_per_angstrom": 0.105, "dopants": {"Dy": {"effective_coordination_number": 5.82, "oxygen_bond_angstrom": 2.291, "share_of_its_oxygens_on_Si": 0.17, "share_of_its_oxygens_on_Hf": 0.83}, "La": {"effective_coordination_number": 5.1, "oxygen_bond_angstrom": 2.414, "share_of_its_oxygens_on_Si": 0.45, "share_of_its_oxygens_on_Hf": 0.66}}, "Si_O_Si_bridges": 43, "oxygens_on_one_Si": 10, "O_O_bonds": 0}, "structure_from_the_learned_potentials": {"cell_angstrom": [10.5, 10.5, 30.0], "elements": "O Si Si Si O O O Si O O O Si Si O Si O Si Si Si O Si O O Si O O O Si Si O O O O O Si O O Si O O Si O O O O Si O O Si O O O O Si O Si O O O Si Si O O Si O O O O O O O O O O O O O O O Hf O O O Hf O O O Hf O O Hf O Hf O O O O Hf O O O Hf O O Hf O O Hf Hf Hf O O O Hf O Hf O O O O O Hf Hf Hf Hf O O O Hf Hf O O Hf O O O Hf Hf Hf O Hf O O O O La O Dy O La O La O O La O O Dy O O O La O La", "tags": "00111100000110111001000110100110001110100111110011010100111110001101111012212111111212121221211121122221122121122121221212122111122212221121222111111111111111111111", "positions_angstrom": [[3.377, 3.662, 6.143], [4.443, 4.417, 7.127], [7.3, 6.83, 9.216], [7.1, 1.603, 14.684], [8.489, 7.053, 16.891], [3.028, 4.577, 13.437], [4.053, 10.207, 8.592], [3.452, 9.07, 7.589], [10.32, 10.194, 5.957], [0.429, 7.787, 7.24], [9.6, 4.135, 7.455], [3.719, 8.612, 12.397], [4.686, 10.145, 10.109], [0.727, 4.237, 5.499], [6.51, 3.167, 12.055], [3.689, 0.69, 10.868], [1.023, 7.639, 11.597], [1.226, 7.245, 8.588], [0.24, 4.218, 8.573], [3.939, 7.045, 12.84], [5.361, 7.169, 7.071], [0.87, 9.965, 8.412], [9.397, 2.346, 5.466], [9.263, 7.66, 13.72], [0.858, 1.071, 10.331], [4.699, 8.564, 6.685], [7.887, 2.97, 11.201], [9.644, 3.925, 5.868], [10.428, 0.563, 9.087], [2.109, 8.751, 12.026], [8.988, 0.097, 9.605], [4.219, 6.012, 7.004], [7.773, 5.666, 8.099], [6.551, 6.678, 6.079], [2.268, 1.454, 11.202], [5.292, 3.175, 11.007], [10.147, 3.708, 9.965], [0.819, 9.331, 6.912], [6.401, 2.126, 13.285], [2.749, 7.837, 8.427], [1.814, 3.294, 6.346], [8.055, 8.2, 9.685], [1.764, 1.222, 12.694], [4.095, 9.54, 13.616], [6.72, 4.667, 12.803], [3.164, 5.717, 12.341], [6.019, 4.172, 6.734], [0.948, 5.666, 8.685], [7.83, 9.728, 10.359], [6.316, 10.331, 10.012], [9.992, 1.498, 7.833], [10.196, 8.018, 12.44], [1.41, 1.772, 5.936], [3.967, 3.816, 10.266], [2.364, 9.515, 6.461], [7.235, 5.285, 6.589], [1.565, 6.173, 12.069], [2.65, 2.971, 10.691], [0.671, 7.746, 10.037], [9.374, 3.634, 11.371], [7.656, 5.806, 12.061], [4.112, 3.984, 8.652], [5.928, 7.349, 8.599], [10.37, 1.303, 6.252], [7.025, 6.056, 10.622], [10.153, 2.901, 12.538], [1.483, 3.366, 7.944], [8.205, 9.908, 11.899], [4.515, 8.784, 10.984], [9.152, 5.191, 11.886], [3.784, 5.294, 10.904], [8.346, 4.826, 5.473], [4.801, 0.727, 17.316], [3.383, 5.368, 22.717], [10.382, 0.117, 22.713], [9.323, 9.07, 19.878], [6.882, 7.895, 22.526], [8.795, 4.393, 17.189], [9.168, 0.426, 17.141], [3.537, 8.625, 20.38], [7.06, 9.56, 18.605], [10.372, 2.407, 18.488], [1.766, 6.49, 20.949], [10.383, 3.894, 24.102], [4.631, 6.7, 20.714], [8.631, 2.6, 24.474], [6.624, 4.452, 19.015], [1.632, 1.231, 22.996], [6.835, 6.996, 19.008], [5.132, 7.853, 24.482], [3.383, 3.892, 24.099], [5.562, 5.331, 16.54], [5.134, 1.23, 22.996], [10.395, 6.281, 18.709], [8.796, 4.132, 20.273], [7.816, 6.986, 13.176], [3.381, 2.641, 22.513], [0.067, 7.536, 20.384], [5.29, 1.439, 20.86], [1.636, 5.04, 24.533], [3.382, 0.114, 22.71], [8.632, 6.486, 23.013], [1.632, 2.6, 24.467], [5.511, 9.235, 20.613], [0.029, 6.935, 16.704], [8.633, 10.297, 24.53], [10.383, 5.37, 22.721], [7.376, 8.43, 20.286], [10.381, 9.15, 24.109], [3.214, 2.068, 20.246], [1.508, 8.906, 20.105], [5.132, 2.599, 24.468], [10.375, 2.645, 22.515], [9.178, 2.348, 16.656], [5.133, 5.039, 24.532], [8.318, 5.533, 18.868], [10.373, 7.897, 22.527], [8.63, 7.854, 24.488], [6.73, 1.877, 18.763], [6.881, 2.643, 22.514], [3.517, 5.428, 18.352], [8.632, 1.233, 22.999], [6.918, 2.946, 20.399], [5.135, 6.482, 23.01], [6.884, 3.892, 24.101], [8.623, 1.632, 20.877], [1.379, 1.365, 20.854], [5.78, 8.023, 16.407], [5.135, 6.788, 17.928], [3.382, 9.148, 24.105], [6.884, 5.368, 22.718], [1.634, 10.295, 24.527], [10.302, 2.798, 20.468], [5.131, 10.295, 24.528], [1.63, 7.854, 24.48], [8.634, 5.041, 24.534], [5.535, 0.236, 19.111], [3.329, 5.228, 20.309], [6.883, 9.148, 24.108], [3.907, 8.273, 18.43], [1.633, 6.483, 23.01], [6.883, 0.115, 22.713], [3.38, 7.893, 22.525], [8.637, 6.74, 20.825], [4.573, 3.687, 20.316], [7.417, 5.425, 15.438], [6.508, 0.205, 15.211], [7.795, 9.287, 16.491], [0.77, 8.675, 17.025], [0.49, 10.386, 18.594], [1.32, 5.488, 16.235], [4.286, 9.644, 15.833], [8.74, 1.559, 14.618], [0.426, 2.868, 15.914], [0.905, 4.329, 14.12], [3.476, 0.114, 19.68], [9.911, 6.448, 14.615], [1.437, 3.96, 17.786], [7.034, 2.831, 15.809], [9.07, 8.969, 14.597], [1.663, 3.874, 20.145], [5.165, 3.212, 17.506], [2.994, 2.519, 18.283], [10.017, 0.445, 12.932]]}, "structure_after_r2SCAN": {"cell_angstrom": [10.5, 10.5, 30.0], "elements": "O Si Si Si O O O Si O O O Si Si O Si O Si Si Si O Si O O Si O O O Si Si O O O O O Si O O Si O O Si O O O O Si O O Si O O O O Si O Si O O O Si Si O O Si O O O O O O O O O O O O O O O Hf O O O Hf O O O Hf O O Hf O Hf O O O O Hf O O O Hf O O Hf O O Hf Hf Hf O O O Hf O Hf O O O O O Hf Hf Hf Hf O O O Hf Hf O O Hf O O O Hf Hf Hf O Hf O O O O La O Dy O La O La O O La O O Dy O O O La O La", "tags": "00111100000110111001000110100110001110100111110011010100111110001101111012212111111212121221211121122221122121122121221212122111122212221121222111111111111111111111", "positions_angstrom": [[3.377, 3.662, 6.143], [4.443, 4.417, 7.127], [7.287, 6.812, 9.216], [7.005, 1.402, 14.503], [8.387, 6.935, 16.794], [3.045, 4.552, 13.41], [4.053, 10.207, 8.592], [3.452, 9.07, 7.589], [10.32, 10.194, 5.957], [0.429, 7.787, 7.24], [9.6, 4.135, 7.455], [3.643, 8.61, 12.36], [4.669, 10.148, 10.111], [0.727, 4.237, 5.499], [6.478, 3.049, 11.95], [3.673, 0.704, 10.855], [0.978, 7.588, 11.565], [1.226, 7.245, 8.588], [0.24, 4.218, 8.573], [3.893, 7.054, 12.84], [5.361, 7.169, 7.071], [0.87, 9.965, 8.412], [9.397, 2.346, 5.466], [9.18, 7.545, 13.626], [0.858, 1.057, 10.331], [4.699, 8.564, 6.685], [7.835, 2.91, 11.056], [9.644, 3.925, 5.868], [10.428, 0.563, 9.087], [2.025, 8.727, 12.017], [8.996, 0.066, 9.605], [4.219, 6.012, 7.004], [7.773, 5.666, 8.099], [6.551, 6.678, 6.079], [2.261, 1.476, 11.188], [5.248, 3.113, 10.934], [10.154, 3.654, 9.94], [0.819, 9.331, 6.912], [6.344, 1.916, 13.083], [2.749, 7.837, 8.427], [1.814, 3.294, 6.346], [8.045, 8.168, 9.711], [1.758, 1.281, 12.685], [3.982, 9.577, 13.549], [6.688, 4.535, 12.739], [3.161, 5.702, 12.329], [6.019, 4.172, 6.734], [0.948, 5.666, 8.685], [7.825, 9.706, 10.36], [6.304, 10.302, 10.028], [9.992, 1.498, 7.833], [10.121, 7.915, 12.364], [1.41, 1.772, 5.936], [3.945, 3.818, 10.25], [2.364, 9.515, 6.461], [7.235, 5.285, 6.589], [1.561, 6.133, 12.012], [2.612, 2.993, 10.663], [0.637, 7.748, 10.012], [9.313, 3.556, 11.3], [7.593, 5.7, 11.994], [4.112, 3.984, 8.652], [5.928, 7.349, 8.599], [10.37, 1.303, 6.252], [6.949, 5.994, 10.576], [10.053, 2.808, 12.477], [1.483, 3.366, 7.944], [8.196, 9.878, 11.898], [4.444, 8.776, 10.953], [9.093, 5.115, 11.802], [3.81, 5.293, 10.902], [8.346, 4.826, 5.473], [4.615, 0.534, 17.082], [3.148, 5.301, 22.47], [10.147, 0.05, 22.467], [9.156, 8.948, 19.555], [6.647, 7.828, 22.28], [8.529, 4.296, 16.97], [9.037, 0.368, 16.98], [3.352, 8.481, 20.092], [6.883, 9.56, 18.424], [10.159, 2.374, 18.281], [1.556, 6.402, 20.717], [10.148, 3.827, 23.856], [4.416, 6.58, 20.431], [8.396, 2.533, 24.228], [6.257, 4.561, 18.649], [1.397, 1.164, 22.75], [6.685, 6.983, 18.814], [4.897, 7.786, 24.236], [3.148, 3.826, 23.853], [5.187, 5.145, 16.256], [4.899, 1.163, 22.75], [10.252, 6.093, 18.511], [8.425, 4.031, 20.013], [7.719, 6.916, 13.072], [3.146, 2.574, 22.267], [-0.132, 7.436, 20.13], [5.027, 1.351, 20.64], [1.401, 4.973, 24.287], [3.147, 0.048, 22.464], [8.398, 6.419, 22.767], [1.397, 2.533, 24.221], [5.291, 9.151, 20.373], [-0.084, 6.825, 16.522], [8.398, 10.23, 24.284], [10.148, 5.303, 22.475], [7.19, 8.387, 20.068], [10.147, 9.083, 23.863], [2.973, 1.948, 20.031], [1.327, 8.787, 19.869], [4.898, 2.532, 24.222], [10.14, 2.578, 22.269], [9.011, 2.29, 16.454], [4.898, 4.972, 24.286], [8.117, 5.496, 18.62], [10.139, 7.83, 22.281], [8.395, 7.787, 24.242], [6.412, 1.901, 18.553], [6.646, 2.576, 22.268], [3.241, 5.231, 18.199], [8.397, 1.166, 22.753], [6.495, 3.019, 20.147], [4.9, 6.415, 22.764], [6.649, 3.825, 23.855], [8.39, 1.509, 20.646], [1.128, 1.269, 20.602], [5.799, 7.663, 16.254], [4.968, 6.451, 17.838], [3.148, 9.081, 23.859], [6.65, 5.301, 22.472], [1.399, 10.228, 24.281], [9.95, 2.7, 20.239], [4.896, 10.228, 24.282], [1.395, 7.787, 24.234], [8.399, 4.974, 24.288], [5.329, 0.174, 18.906], [3.068, 5.082, 20.15], [6.648, 9.081, 23.862], [3.787, 8.053, 18.163], [1.398, 6.416, 22.764], [6.648, 0.048, 22.467], [3.145, 7.826, 22.279], [8.449, 6.664, 20.6], [4.427, 3.622, 20.189], [7.103, 5.485, 15.301], [6.463, -0.007, 15.055], [7.74, 9.17, 16.397], [0.63, 8.569, 16.85], [0.385, 10.335, 18.388], [1.226, 5.409, 16.071], [4.257, 9.285, 15.736], [8.646, 1.421, 14.457], [0.283, 2.806, 15.748], [0.862, 4.243, 13.994], [3.249, -0.005, 19.421], [9.793, 6.297, 14.482], [1.261, 3.898, 17.648], [6.858, 2.645, 15.597], [9.036, 8.821, 14.552], [1.47, 3.75, 19.973], [4.9, 3.003, 17.09], [2.793, 2.382, 18.086], [10.054, 0.347, 12.894]]}, "notes_on_the_results": {"known_limit": "Where our DFT code holds a lanthanide's 4f shell in the core, it uses pslibrary's PAW files with an added f projector. That projector was set by agreement with VASP, so a repeat in VASP isn't wholly independent. "}, "run_times": ["melt and quench of 2 cells with the learned potential PET-MAD, 64 runs (164 atoms): 2,838 to 6,521 s each on 4 vCPUs (AMD EPYC, Intel Xeon).", "r²SCAN relaxation in our DFT code, 127 runs (164 atoms): 148 to 838 s each on 16 vCPUs (AMD EPYC, Intel Xeon).", "HSE06 single point in our DFT code, 4 runs (164 atoms): 502 to 893 s each on 16 vCPUs (AMD EPYC, Intel Xeon)."]}